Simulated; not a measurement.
{"formula": "ScRhBi", "space_group": "F-43m", "property": "relaxed structure and formation energy", "method": {"name": "r²SCAN", "program": "dft", "known_error": "On compounds other than oxides and halides in our tests, it missed measured formation enthalpies by 0.06 eV per atom and volumes by 1.6% on average. Its competing phases and elements may have used one too. Put on one zero, their energies agreed within 0.13 meV per atom in nine of ten, but about one magnetic run in fifty ended in another state."}, "notes": ["A learned potential took the relaxation's first steps, and DFT finished it. No distortion of lower symmetry was looked for, except any that an order of spins or orbitals brings, so the crystal may be unstable against one.", "The values with spin–orbit coupling rest on a further run, with no atom moved. All the others leave it out. In our tests on four compounds of Pb, formation energies lay 0.12 eV per atom below measured enthalpies on average without the coupling, and 0.03 below with it.", "The hull is built from a list of measured and predicted phases of these elements, in the same method. Most of those were relaxed by a learned potential and then loosely by DFT, which in a few left the potential's cell as it was.", "In our tests the cohesive energies of 22 transition metals missed by 0.4 eV per atom on average, and a compound carries its elements' errors in proportion.", "Without spin–orbit coupling, which lowers free atoms of Tl, Pb, Bi and Po, the cohesive energy is too high.", "The states at the Fermi level are averaged over about 0.1 eV.", "The formation energy is relative to hcp Sc (ferromagnetic in r²SCAN, unlike the real metal; the moments lower that metal by about 40 meV per Sc atom), fcc Rh and rhombohedral Bi.", "Our list of phases has no other structure of this formula, so none was compared."], "structure": {"cell": {"a": 6.41}, "sites": [["Sc", "4a", 0, 0, 0], ["Rh", "4c", 0.25, 0.25, 0.25], ["Bi", "4b", 0.5, 0.5, 0.5]], "relaxed_in": "r²SCAN", "before_relaxation": {"source": "a calculated one, made by putting other elements into a structure from the Materials Project or the Crystallography Open Database and relaxing it with the learned potential PET-OMat", "space_group": "F-43m", "cell": {"a": 6.463}, "sites": [["Sc", "4a", 0, 0, 0], ["Rh", "4c", 0.25, 0.25, 0.25], ["Bi", "4b", 0.5, 0.5, 0.5]]}}, "values": {"formation_energy_eV_per_atom": -0.792, "energy_above_hull_meV_per_atom": 0, "cohesive_energy_eV_per_atom": 4.71, "band_gap_eV": 0.0, "states_at_fermi_level_per_eV_per_atom": 0.86, "unenhanced_sommerfeld_coefficient_mJ_per_K2_per_mol_of_atoms": 2.02, "density_g_per_cm3": 9.0, "volume_Å3_per_atom": 21.94, "magnetic_order": "none", "formation_energy_with_spin_orbit_eV_per_atom": -0.75, "band_gap_with_spin_orbit_eV": 0.0, "states_at_fermi_level_with_spin_orbit_per_eV_per_atom": 0.81, "dimensions_of_bonding": 3, "is_polar": false, "nearest_neighbours_Å": {"Rh–Bi": 2.78, "Sc–Rh": 2.78}, "neighbours": {"Sc": "4 Rh at 2.78 Å and 6 Bi at 3.20 Å", "Rh": "4 Sc at 2.78 Å and 4 Bi at 2.78 Å", "Bi": "4 Rh at 2.78 Å and 6 Sc at 3.20 Å"}, "lowest_mixture_of_other_formulas": [{"formula": "ScRh", "space_group": "Pm-3m", "share_of_atoms": 0.444, "formation_energy_eV_per_atom": -1.075, "structure_is_from": "the Materials Project"}, {"formula": "RhBi2", "space_group": "P2_1/c", "share_of_atoms": 0.333, "formation_energy_eV_per_atom": -0.22, "structure_is_from": "the Materials Project"}, {"formula": "ScBi", "space_group": "P6_3/mmc", "share_of_atoms": 0.222, "formation_energy_eV_per_atom": -0.85, "structure_is_from": "our own calculations"}], "energy_above_that_mixture_meV_per_atom": -52}, "notes_on_the_results": {"notes": ["The relaxed crystal is itself among the listed phases, one from OQMD.", "No lower state came from starting with parallel or opposed spins."]}, "run_times": {"relaxation_and_ground_state": ["r²SCAN single point, 11 runs: from 5 s (3 atoms, 8×8×8 k-mesh, light settings) to 20 s (6 atoms, 256 k-points, spin-polarised, light settings) on 4 vCPUs (Intel Xeon), summing to 1.9 min.", "r²SCAN relaxation, 2 runs (3 atoms, 4 steps): 6 s (8×8×8 k-mesh) and 16 s (15×15×15 k-mesh) on 4 vCPUs (Intel Xeon).", "r²SCAN single point with band energies (3 atoms, 9×9×9 k-mesh, bands at 132 k-points): 12 s on 4 vCPUs (Intel Xeon).", "r²SCAN single point with density of states (3 atoms, 13×13×13 k-mesh): 9 s on 4 vCPUs (Intel Xeon).", "r²SCAN+SOC single point with density of states (3 atoms, 13×13×13 k-mesh): 10 s on 16 vCPUs (Intel Xeon).", "Together these used 13 vCPU-minutes."]}}